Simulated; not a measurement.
{"formula": "MgCd3Te4", "space_group": "I-42m", "property": "doping limits", "method": {"name": "r²SCAN+rVV10 supercells of the charged native defects, at one k-point, corrected for their size, and set against HSE06's band edges", "program": "VASP 6.6.1, with our DFT code for the band edges and the permittivity, and pydefect 0.10.1 for the correction", "known_error": "Where two crystals' limits differed by 0.75 eV or more, the one with the lower value had reached the higher measured carrier density in 26 of 26 p-type pairs, mostly against three oxides, and 36 of 47 n-type ones, and in wide gaps the limits can be too hopeful by 0.7 eV or more."}, "notes": ["The limits are from vacancies of Mg, Cd and Te; interstitial Mg, Cd and Te; the antisites Te on Mg, Te on Cd, Mg on Te and Cd on Te. Net charges are in brackets, with any spin. With its electrons paired, each is taken at its usual charges, or, if it has none, at growing charges of both signs, up to one that is too great for it, and beyond 4 only as far as its ions' full charges lead. Unpaired electrons are tried where one of those states has a level for them. A listed state needn't be the defect's stable one anywhere in the gap, and at a high charge may include carriers that the host traps beside it. The supercell has 48 atoms, and its images lie 12.2 Å apart. There, at one mean-value k-point, away from Γ, VASP relaxed 51 defect structures with PBEsol, and then, with r²SCAN+rVV10, each defect's best at each charge that it held. A relaxation stops, often at its first step in the second functional, once it is predicted to gain under 4 meV more in the first or 8 meV in the second, and that gain is counted. One that runs out of steps may have up to 50 meV left. The size correction (after Kumagai and Oba) uses a static permittivity of 9.5.", "A limit is the Fermi level at which the first of these native defects costs nothing, and says nothing of whether a dopant dissolves or is shallow.", "The remaining notes are on the crystal's structure and ground state.", "The gap in r²SCAN+rVV10 is typically 20 to 30% too narrow, by our tests.", "With spin–orbit coupling a gap in r²SCAN+rVV10 is usually too narrow, so it needn't be nearer the real one than the gap without."], "caution": "Some of these results are doubtful; see the notes after them.", "structure": {"cell": {"a": 6.497, "c": 12.993}, "sites": [["Mg", "2a", 0, 0, 0], ["Cd", "2b", 0, 0, 0.5], ["Cd", "4d", 0, 0.5, 0.25], ["Te", "8i", 0.2472, 0.2472, 0.1237]], "relaxed_in": "r²SCAN+rVV10", "starting_structure": "a calculated one from the Alexandria database"}, "values": {"host_band_gap_eV": 2.01, "p_type_limit_above_valence_band_eV": 0.02, "n_type_limit_below_conduction_band_eV": -0.07, "growth_for_these_limits": "the best for each doping"}, "ground_state": {"method": "r²SCAN+rVV10", "program": "our DFT code", "energy_above_hull_meV_per_atom": 2, "magnetic_order": "none"}, "notes_on_the_results": {"notes": ["Aligned by the mean electrostatic potential, HSE06's valence-band top lies 0.24 eV below r²SCAN+rVV10's, and its conduction-band bottom 0.14 eV above r²SCAN+rVV10's, whose gap is 1.63 eV with the supercell's settings. These values leave out spin–orbit coupling, which narrows the ground state's gap by 0.26 eV. The chemical potentials are bounded by the crystal's competing phases, calculated in our DFT code with r²SCAN+rVV10 at 0 K. Any lower form of its own formula is ignored. These energies put the crystal 2 meV per atom above its competing phases of other formulas, which is within the functional's error, so it is taken as level with them, which narrows the chemical potentials' range or fixes them.", "p-type limit: 0.02 eV, counted from the valence-band top into the gap. With the Fermi level there, interstitial Mg (2+) costs nothing. By HSE06's edges that is too near the edge to tell whether p-type doping is hindered. This is with chemical potentials, counted from the elements at 0 K, of −1.97 eV for Mg, −0.95 eV for Cd and −0.09 eV for Te, in equilibrium with solid CdTe from the Materials Project, solid MgTe from the Materials Project and solid MgTe₂ from the Materials Project.", "In that growth, with the Fermi level at the valence-band top, the formation energies, in the order in which the donors would pin it, are −0.03 eV for interstitial Mg (2+), 0.17 eV for interstitial Cd (2+), 0.75 eV for Te on Mg (2+), 0.85 eV for Te on Cd (2+), 1.04 eV for the Te vacancy (2+), 2.84 eV for Mg on Te (4+), 2.98 eV for Mg on Te (3+, spin 1/2), 1.02 eV for Te on Mg (+, spin 1/2), 1.06 eV for Te on Cd (+, spin 1/2), 2.15 eV for Cd on Te (2+), 2.99 eV for Mg on Te (2+), 1.60 eV for interstitial Cd (+, spin 1/2), 3.23 eV for Cd on Te (+, spin 1/2) and 4.10 eV for Mg on Te (+, spin 1/2). Interstitial Mg (2+) has 4 Te at 2.80 Å, 2 Mg at 3.39 Å and 4 Cd at 3.38 Å.", "n-type limit: −0.07 eV, counted from the conduction-band bottom into the gap, and so inside the band. Only with the Fermi level there would the Mg vacancy (2−) cost nothing. By HSE06's edges that is too near the edge to tell whether n-type doping is hindered. This is with chemical potentials, counted from the elements at 0 K, of −1.03 eV for Mg, 0.00 eV for Cd and −1.03 eV for Te, in equilibrium with elemental Cd, solid CdTe from the Materials Project and solid MgTe from the Materials Project.", "In that growth, with the Fermi level at the conduction-band bottom, the formation energies, in the order in which the acceptors would pin it, are 0.15 eV for the Mg vacancy (2−), 0.26 eV for the Cd vacancy (2−), 1.56 eV for the Te vacancy (2−), 4.20 eV for Cd on Te (4−), 3.33 eV for Cd on Te (3−, spin 1/2), 2.41 eV for Cd on Te (2−), 1.58 eV for the Mg vacancy (−, spin 1/2), 3.31 eV for Mg on Te (2−), 1.71 eV for the Cd vacancy (−, spin 1/2), 1.80 eV for the Te vacancy (−, spin 1/2), 2.25 eV for Cd on Te (−, spin 1/2), 3.38 eV for Mg on Te (−, spin 1/2) and 3.60 eV for interstitial Te (−, spin 1/2). Where a defect costs more at a greater charge, by these energies it never takes that charge with the Fermi level in the gap. For interstitial Te (2−) there is only a rough estimate from PBEsol, by which it would pin the Fermi level later. Around the Mg vacancy (2−), its 4 nearest Te (at first 2.78 Å away) move about 0.3 Å inwards.", "Te on Mg (4+), Te on Mg (3+), Te on Cd (4+), Te on Cd (3+), Cd on Te (4+) and Cd on Te (3+) are left out, since each doesn't hold that charge here, and takes electrons from the valence band or from distant atoms. Mg on Te (4−) and Mg on Te (3−) are left out, since each doesn't hold that charge here, and gives electrons to the conduction band or to distant atoms. Whether a defect holds a charge was tested only in PBEsol or r²SCAN, so a state that is left out might be held with the Fermi level between r²SCAN's band edge and HSE06's. Both limits lie beyond r²SCAN's own band edges, so such a state could pin the Fermi level sooner. A hole or an electron in a wide orbital that is made of a band's own states is taken to move with that band's edge from r²SCAN to HSE06. The formation energies above include that change, which is 0.24 eV for the Mg vacancy (−, spin 1/2) and 0.24 eV for the Cd vacancy (−, spin 1/2)."]}, "run_times": {"this_property": ["Our DFT code, r²SCAN single point, 2 runs (8 atoms): 9 s (32 k-points) and 12 s (147 k-points) on 4 vCPUs (AMD EPYC).", "Our DFT code, r²SCAN single point with band energies, 3 runs (8 atoms): from 8 s (32 k-points, bands at 10 k-points) to 14 s (32 k-points, bands at 39 k-points) on 4 vCPUs (AMD EPYC), summing to 33 s.", "Our DFT code, HSE06 single point with band energies (8 atoms, 32 k-points, bands at 1 k-point): 45 s on 16 vCPUs (AMD EPYC).", "Our DFT code, r²SCAN DFPT Γ-point phonons, permittivity and Born charges with their ground state (8 atoms, 75 k-points, 7×7×7 k-mesh for the density and further k-points of its own for the field's response): 57 s on 16 vCPUs (AMD EPYC).", "pydefect, finite-size charge corrections, 79 runs: 1 to 3 s each on 4 vCPUs, summing to 2.7 min.", "Its runs, timed or not, include those on the perfect crystal, and any on an element, but not those behind its hull of competing phases."]}}